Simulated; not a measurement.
{"formula": "SrGaMoO5", "space_group": "C2/c", "property": "phonon spectrum", "method": {"name": "harmonic phonons by finite displacements in r²SCAN+U", "program": "Our DFT code for the forces and phonopy 4.13 for the interpolation, with our own scripts for the force constants and sums", "known_error": "In our tests of r²SCAN, 11 of 136 crystals with a measured structure had an imaginary mode, and in 7 crystals whose lowest mode was at 20i to 73i cm⁻¹, VASP's lay within 9 cm⁻¹ of it."}, "notes": ["The force constants are from frozen waves at 6 distinct wavevectors, on a superlattice that is at least 11 Å across.", "The LO–TO splitting is from Born charges and ε∞ found by perturbation theory in our DFT code with PBEsol+U, on the crystal as relaxed in PBEsol+U, with a U of 4.38 eV on Mo, so the longitudinal modes and the highest frequency are less sure than the rest.", "The zone's boundary is listed only where a wave doubles the cell.", "The dispersion's lines are in the reciprocal axes of the conventional cell, and run from Γ up to the wave that doubles the primitive cell. A point with * is interpolated, which is least sure for the lowest branches, and can make a real mode imaginary. At ζ = 0 the longitudinal modes have their shift for that direction.", "A negative frequency is an imaginary one.", "Wavevectors q are in the reciprocal axes of the conventional cell. After ≡ comes the shortest equivalent one.", "The remaining notes are on the crystal's structure and ground state.", "The gap in r²SCAN+U may be too narrow, but a U on Mo or W can also open a gap in a crystal that is really a metal.", "r²SCAN+U can choose the wrong magnetic order, or give one to a crystal that really has none.", "A U can give moments to a compound with one d electron that really has none, as it does the metal SrVO₃, and VO₂, whose ions really pair."], "caution": "Some of these results are doubtful; see the notes after them.", "structure": {"cell": {"a": 6.893, "b": 9.213, "c": 7.486, "beta": 114.72}, "sites": [["Sr", "4e", 0, 0.326, 0.25], ["Ga", "4e", 0, 0.6903, 0.25], ["Mo", "4a", 0, 0, 0], ["O", "4e", 0, 0.0563, 0.25], ["O", "8f", 0.0946, 0.2046, 0.5946], ["O", "8f", 0.2049, 0.4405, 0.9069]], "relaxed_in": "r²SCAN+U (U = 2.7 eV on Mo)", "starting_structure": "a calculated one from the Alexandria database"}, "values": {"has_imaginary_modes": true, "most_imaginary_frequency_cm-1": -243, "most_imaginary_at": "q = (1, 0, 0) ≡ (0, 1, 0)", "highest_frequency_cm-1": 821, "optical_frequencies_at_gamma_cm-1": [-184, 83, 86, 113, 133, 136, 140, 152, 166, 167, 191, 192, 194, 213, 226, 235, 238, 273, 274, 293, 297, 310, 311, 334, 354, 359, 375, 384, 393, 408, 442, 445, 453, 463, 469, 499, 533, 587, 610, 635, 643, 647, 766, 799, 806], "frequencies_at_zone_boundary_cm-1": {"q = (1, 0, 0) ≡ (0, 1, 0)": [-243, 62, 62, 87, 110, 114, 120, 123, 147, 148, 150, 157, 186, 197, 202, 203, 218, 219, 241, 241, 255, 267, 292, 293, 314, 330, 336, 338, 364, 398, 403, 409, 414, 430, 441, 443, 467, 478, 516, 526, 599, 637, 639, 653, 733, 777, 796, 809], "q = (1/2, 1/2, 0)": [-32, 48, 78, 84, 99, 103, 119, 122, 139, 145, 157, 169, 172, 191, 203, 209, 214, 228, 234, 246, 267, 278, 306, 310, 317, 331, 347, 352, 362, 369, 394, 410, 422, 434, 437, 457, 469, 510, 532, 536, 592, 630, 640, 645, 698, 788, 799, 817], "q = (1/2, 1/2, 1/2)": [49, 72, 90, 99, 104, 110, 129, 136, 145, 152, 153, 156, 180, 181, 213, 220, 228, 238, 239, 252, 256, 261, 292, 303, 309, 335, 351, 354, 368, 368, 375, 397, 410, 414, 428, 453, 459, 487, 517, 536, 605, 630, 646, 653, 741, 754, 811, 812], "q = (0, 0, 1/2)": [53, 53, 78, 78, 112, 112, 122, 122, 151, 151, 164, 164, 185, 185, 207, 207, 215, 215, 226, 226, 284, 284, 296, 296, 319, 319, 352, 352, 376, 376, 395, 395, 404, 404, 435, 435, 481, 481, 558, 558, 605, 605, 646, 646, 754, 754, 809, 809], "q = (1, 0, 1/2) ≡ (0, 1, 1/2)": [69, 69, 100, 100, 107, 107, 129, 129, 144, 144, 181, 181, 188, 188, 207, 207, 220, 220, 249, 249, 259, 259, 303, 303, 319, 319, 351, 351, 367, 367, 392, 392, 431, 431, 443, 443, 465, 465, 512, 512, 622, 622, 645, 645, 750, 750, 808, 808]}, "dispersion_cm-1": {"(ζ, 0, 0)": {"ζ = 0": [-184, 0, 0, 0, 83, 89, 113, 133, 136, 140, 158, 166, 174, 191, 192, 194, 222, 226, 235, 238, 274, 293, 296, 310, 310, 311, 345, 354, 375, 384, 393, 400, 408, 442, 453, 463, 467, 469, 499, 534, 610, 634, 635, 647, 766, 786, 799, 806], "ζ = 1/2*": [-68, 49, 76, 81, 98, 100, 133, 134, 135, 148, 166, 166, 181, 193, 198, 203, 209, 228, 238, 244, 272, 280, 296, 308, 315, 339, 346, 355, 363, 377, 383, 406, 428, 428, 441, 454, 487, 490, 531, 532, 604, 625, 639, 649, 705, 780, 803, 818], "ζ = 1": [-243, 62, 62, 87, 110, 114, 120, 123, 147, 148, 150, 157, 186, 197, 202, 203, 218, 219, 241, 241, 255, 267, 292, 293, 314, 330, 336, 338, 364, 398, 403, 409, 414, 430, 441, 443, 467, 478, 516, 526, 599, 637, 639, 653, 733, 777, 796, 809]}, "(0, ζ, 0)": {"ζ = 0": [-184, 0, 0, 0, 83, 86, 113, 133, 136, 141, 152, 166, 167, 192, 192, 194, 213, 226, 235, 254, 273, 275, 293, 297, 311, 333, 334, 354, 359, 384, 393, 405, 409, 445, 451, 463, 469, 499, 503, 533, 587, 635, 643, 647, 733, 767, 799, 806], "ζ = 1/2*": [-218, 41, 53, 81, 97, 116, 129, 133, 140, 142, 147, 157, 172, 176, 200, 206, 211, 218, 237, 248, 263, 275, 282, 301, 316, 332, 338, 351, 364, 386, 392, 398, 429, 434, 437, 459, 471, 485, 508, 530, 592, 638, 640, 651, 738, 760, 798, 814], "ζ = 1": [-243, 62, 62, 87, 110, 114, 120, 123, 147, 148, 150, 157, 186, 197, 202, 203, 218, 219, 241, 241, 255, 267, 292, 293, 314, 330, 336, 338, 364, 398, 403, 409, 414, 430, 441, 443, 467, 478, 516, 526, 599, 637, 639, 653, 733, 777, 796, 809]}, "(0, 0, ζ)": {"ζ = 0": [-184, 0, 0, 0, 83, 92, 113, 133, 139, 140, 165, 166, 176, 191, 192, 194, 216, 226, 235, 238, 274, 293, 296, 307, 310, 311, 354, 357, 375, 384, 393, 393, 408, 442, 446, 453, 463, 469, 499, 583, 610, 627, 635, 647, 743, 766, 799, 806], "ζ = 1/4*": [-112, 43, 47, 73, 89, 100, 119, 119, 146, 152, 159, 163, 177, 189, 200, 203, 213, 218, 233, 233, 272, 287, 296, 303, 310, 330, 344, 357, 368, 388, 394, 398, 402, 426, 436, 441, 474, 478, 515, 586, 609, 610, 643, 647, 746, 762, 805, 807], "ζ = 1/2": [53, 53, 78, 78, 112, 112, 122, 122, 151, 151, 164, 164, 185, 185, 207, 207, 215, 215, 226, 226, 284, 284, 296, 296, 319, 319, 352, 352, 376, 376, 395, 395, 404, 404, 435, 435, 481, 481, 558, 558, 605, 605, 646, 646, 754, 754, 809, 809]}}, "density_of_states": {"bin_width_cm-1": 50, "percent_of_modes": [1, 7, 11, 10, 11, 7, 8, 9, 8, 5, 4, 1, 7, 1, 2, 3, 4], "percent_imaginary": 1.4}, "mean_frequency_cm-1": null, "zero_point_energy_meV_per_atom": null, "vibrational_entropy_J_per_K_mol_atoms": null, "isochoric_heat_capacity_J_per_K_mol_atoms": null}, "ground_state": {"method": "r²SCAN+U", "program": "our DFT code", "energy_above_hull_meV_per_atom": 66, "magnetic_order": "antiferromagnetic"}, "notes_on_the_results": {"notes": ["There are imaginary modes at 3 of the 6 wavevectors that were calculated. The lowest calculated mode is 243i cm⁻¹ at the zone-boundary point q = (1, 0, 0) ≡ (0, 1, 0). It has 96% of its kinetic energy on O. O moves furthest. So the crystal would distort at 0 K, unless zero-point motion prevents it. Heat can make such a structure stable, which harmonic phonons can't show.", "The optical frequencies at Γ are without the shift of the longitudinal modes, which takes none above the highest.", "The sums over the modes don't count as values, since they need every mode to be real. With every imaginary mode, which is 1.4% of all, taken as a real one of the same size, the sums over the zone give a mean frequency of 343 cm⁻¹, a zero-point energy of 63.8 meV per atom, and at 298 K an entropy of 20.8 and a heat capacity of 19.4 J/(K·mol of atoms). The lowest gap in the spectrum runs from 655 to 698 cm⁻¹.", "The forces are those of its calculated antiferromagnetic order at 0 K."]}, "run_times": {"this_property": ["Our DFT code, r²SCAN+U single point, 122 runs (spin-polarised): from 23 s (32 atoms, 64 k-points) to 3.7 min (64 atoms, 32 k-points) on 16 vCPUs, summing to 3.8 h.", "Our DFT code, PBEsol+U single point, 2 runs (32 atoms, 24 k-points, spin-polarised): 23 to 24 s each on 4 vCPUs (Intel Xeon).", "Our DFT code, PBEsol+U single point (32 atoms, 90 k-points, spin-polarised): 23 s on 16 vCPUs (Intel Xeon).", "Our DFT code, PBEsol+U search for the lowest filling of the orbitals (32 atoms, 8 k-points, spin-polarised, light settings): 3.5 min on 4 vCPUs (Intel Xeon).", "Our DFT code, PBEsol+U relaxation (32 atoms, 24 k-points, spin-polarised, 6 steps): 16 s on 16 vCPUs (Intel Xeon).", "Our DFT code, PBEsol+U single point with band energies, 3 runs (32 atoms, 90 k-points, spin-polarised): from 30 s (bands at 10 k-points) to 53 s (bands at 71 k-points) on 16 vCPUs (Intel Xeon), summing to 2.0 min.", "Our DFT code, PBEsol+U DFPT permittivity and Born charges with their ground state (32 atoms, 60 k-points, further k-points of its own for the field's response, spin-polarised): 3.7 min on 16 vCPUs (Intel Xeon).", "phonopy, phonon spectrum and thermal properties from given force constants (16 atoms): 5 s on 4 vCPUs (AMD EPYC).", "phonopy, phonon density of states from given force constants (16 atoms): 3 s on 4 vCPUs (AMD EPYC).", "phonopy, phonon dispersion from given force constants (16 atoms): 1 s on 4 vCPUs (AMD EPYC).", "Together these used 63 vCPU-hours."]}}